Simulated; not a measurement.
{"formula": "Zr2TiO6", "space_group": "P4_2/mnm", "property": "infrared spectrum", "method": {"name": "r²SCAN, from the harmonic vibrations at Γ and the Born charges", "program": "dft", "known_error": "In our tests of r²SCAN on 200 measured infrared and Raman lines of 41 crystals, half of the frequencies were within 1.6% and nine in ten within 7%, soft ones worst, but no intensity was compared with a measurement."}, "notes": ["By symmetry, the optical modes are 4A1g + 2B1g + 4B2g + 6Eg, seen in Raman spectra alone; 4A2u + 8Eu, seen in infrared spectra alone; and A1u + 2A2g + 5B1u + B2u, seen in neither.", "Only a few kinds of bond are examined in naming a mode's motion, so it may also stretch others.", "The lines are at their harmonic, transverse frequencies. Stability away from Γ wasn't calculated. Intensities are areas, averaged over directions and for a mole of the formula as it's written. A relative one has the largest as 100, and is null where symmetry forbids the line. Brackets give the direction of the field that is absorbed. Only the main shares of the kinetic energy are given.", "The remaining notes are on the crystal's structure and ground state.", "The gap in r²SCAN is typically 20 to 30% too narrow, by our tests."], "caution": "Some of these results are doubtful; see the notes after them.", "values": {"infrared_active_lines": 12, "strongest_line_cm-1": 169, "its_intensity_km_per_mol": 5947, "total_intensity_km_per_mol": 16599, "highest_polar_longitudinal_frequency_cm-1": 761, "lines": [{"frequency_cm-1": 69, "symmetry": "Eu (⊥ c)", "relative_intensity": 9, "raman_active": false, "kinetic_energy": "Ti 50%, Zr 45%"}, {"frequency_cm-1": 78, "symmetry": "Eg", "relative_intensity": null, "raman_active": true, "kinetic_energy": "Zr 95%"}, {"frequency_cm-1": 117, "symmetry": "B1u", "relative_intensity": null, "raman_active": false, "kinetic_energy": "Zr 79%, Ti 18%"}, {"frequency_cm-1": 126, "symmetry": "B1g", "relative_intensity": null, "raman_active": true, "kinetic_energy": "O 100%"}, {"frequency_cm-1": 169, "symmetry": "Eu (⊥ c)", "relative_intensity": 100, "raman_active": false, "kinetic_energy": "O 69%, Zr 22%"}, {"frequency_cm-1": 190, "symmetry": "A2g", "relative_intensity": null, "raman_active": false, "kinetic_energy": "O 100%"}, {"frequency_cm-1": 207, "symmetry": "A1u", "relative_intensity": null, "raman_active": false, "kinetic_energy": "O 100%"}, {"frequency_cm-1": 218, "symmetry": "Eg", "relative_intensity": null, "raman_active": true, "kinetic_energy": "Zr 84%, O 16%"}, {"frequency_cm-1": 225, "symmetry": "A2u (∥ c)", "relative_intensity": 99, "raman_active": false, "kinetic_energy": "O 71%, Zr 22%", "motion": "stretches Zr–O"}, {"frequency_cm-1": 262, "symmetry": "Eu (⊥ c)", "relative_intensity": 14, "raman_active": false, "kinetic_energy": "Ti 58%, O 26%, Zr 17%"}, {"frequency_cm-1": 269, "symmetry": "Eu (⊥ c)", "relative_intensity": 2, "raman_active": false, "kinetic_energy": "O 82%"}, {"frequency_cm-1": 276, "symmetry": "Eg", "relative_intensity": null, "raman_active": true, "kinetic_energy": "O 84%, Zr 16%"}, {"frequency_cm-1": 285, "symmetry": "B2g", "relative_intensity": null, "raman_active": true, "kinetic_energy": "Zr 82%, O 18%"}, {"frequency_cm-1": 300, "symmetry": "A1g", "relative_intensity": null, "raman_active": true, "kinetic_energy": "Zr 99%"}, {"frequency_cm-1": 317, "symmetry": "B2u", "relative_intensity": null, "raman_active": false, "kinetic_energy": "O 100%"}, {"frequency_cm-1": 328, "symmetry": "Eu (⊥ c)", "relative_intensity": 0, "raman_active": false, "kinetic_energy": "Ti 45%, Zr 37%, O 18%"}, {"frequency_cm-1": 330, "symmetry": "B1u", "relative_intensity": null, "raman_active": false, "kinetic_energy": "Ti 58%, O 30%"}, {"frequency_cm-1": 358, "symmetry": "A2u (∥ c)", "relative_intensity": 2, "raman_active": false, "kinetic_energy": "Ti 75%, Zr 22%", "motion": "stretches Ti–O"}, {"frequency_cm-1": 367, "symmetry": "B1g", "relative_intensity": null, "raman_active": true, "kinetic_energy": "O 100%"}, {"frequency_cm-1": 376, "symmetry": "Eu (⊥ c)", "relative_intensity": 4, "raman_active": false, "kinetic_energy": "O 94%"}, {"frequency_cm-1": 395, "symmetry": "Eg", "relative_intensity": null, "raman_active": true, "kinetic_energy": "O 96%", "motion": "stretches Zr–O"}, {"frequency_cm-1": 396, "symmetry": "B1u", "relative_intensity": null, "raman_active": false, "kinetic_energy": "O 97%", "motion": "stretches Zr–O"}, {"frequency_cm-1": 404, "symmetry": "A2g", "relative_intensity": null, "raman_active": false, "kinetic_energy": "O 100%"}, {"frequency_cm-1": 443, "symmetry": "Eg", "relative_intensity": null, "raman_active": true, "kinetic_energy": "O 99%", "motion": "stretches Ti–O and Zr–O"}, {"frequency_cm-1": 446, "symmetry": "Eu (⊥ c)", "relative_intensity": 40, "raman_active": false, "kinetic_energy": "O 79%", "motion": "stretches Zr–O"}, {"frequency_cm-1": 470, "symmetry": "Eg", "relative_intensity": null, "raman_active": true, "kinetic_energy": "O 99%", "motion": "stretches Zr–O"}, {"frequency_cm-1": 475, "symmetry": "A1g", "relative_intensity": null, "raman_active": true, "kinetic_energy": "O 100%", "motion": "stretches Zr–O and Ti–O"}, {"frequency_cm-1": 478, "symmetry": "Eu (⊥ c)", "relative_intensity": 9, "raman_active": false, "kinetic_energy": "O 98%", "motion": "stretches Zr–O"}, {"frequency_cm-1": 505, "symmetry": "A2u (∥ c)", "relative_intensity": 0, "raman_active": false, "kinetic_energy": "O 97%", "motion": "stretches Zr–O"}, {"frequency_cm-1": 519, "symmetry": "B2g", "relative_intensity": null, "raman_active": true, "kinetic_energy": "O 99%", "motion": "stretches Ti–O and Zr–O"}, {"frequency_cm-1": 591, "symmetry": "A1g", "relative_intensity": null, "raman_active": true, "kinetic_energy": "O 99%", "motion": "stretches Zr–O"}, {"frequency_cm-1": 605, "symmetry": "B1u", "relative_intensity": null, "raman_active": false, "kinetic_energy": "O 95%", "motion": "stretches Zr–O"}, {"frequency_cm-1": 682, "symmetry": "B2g", "relative_intensity": null, "raman_active": true, "kinetic_energy": "O 83%, Zr 17%", "motion": "stretches Zr–O"}, {"frequency_cm-1": 711, "symmetry": "B1u", "relative_intensity": null, "raman_active": false, "kinetic_energy": "O 76%, Ti 19%", "motion": "stretches Ti–O and Zr–O"}, {"frequency_cm-1": 725, "symmetry": "A2u (∥ c)", "relative_intensity": 0, "raman_active": false, "kinetic_energy": "O 100%", "motion": "stretches Zr–O"}, {"frequency_cm-1": 727, "symmetry": "A1g", "relative_intensity": null, "raman_active": true, "kinetic_energy": "O 100%", "motion": "stretches Ti–O and Zr–O"}, {"frequency_cm-1": 790, "symmetry": "B2g", "relative_intensity": null, "raman_active": true, "kinetic_energy": "O 100%", "motion": "stretches Zr–O"}]}, "structure": {"cell": {"a": 4.776, "c": 9.473}, "sites": [["Zr", "4e", 0, 0, 0.3327], ["Ti", "2a", 0, 0, 0], ["O", "4f", 0.2951, 0.2951, 0], ["O", "8j", 0.3099, 0.3099, 0.3425]], "relaxed_in": "r²SCAN", "starting_structure": "a calculated one from the Alexandria database"}, "ground_state": {"method": "r²SCAN", "program": "dft", "energy_above_hull_meV_per_atom": 66, "magnetic_order": "none"}, "notes_on_the_results": {"notes": ["The second strongest line, at 225 cm⁻¹, is 99% as strong as the strongest, so a small error could make them change places.", "The Born charges, as means over directions and each element's atoms, are 6.00 for Zr, 6.16 for Ti and −3.03 for O. A line's dipole needn't follow from the mean Born charges, since their principal values run from −4.69 to −1.32 for O."]}, "run_times": {"this_property": ["r²SCAN DFPT Γ-point phonons, permittivity and Born charges with their ground state (18 atoms, 75 k-points, further k-points of its own for the field's response): 43 s on 16 vCPUs (Intel Xeon).", "r²SCAN DFPT Γ-point phonons with their ground state (18 atoms, 192 k-points): 94 s on 16 vCPUs (Intel Xeon).", "Together these used 37 vCPU-minutes."]}}